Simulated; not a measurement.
{"formula": "LiPu2N3", "space_group": "Immm", "property": "band gap", "method": {"name": "HSE06, without phonons or spin–orbit coupling", "program": "dft", "known_error": "We have no test on such magnets, and in our tests on four magnetic dioxides of actinides HSE06 missed the measured gap by 0.3 eV on average."}, "notes": ["The least direct gap is taken within one spin.", "Spin–orbit coupling, which is left out, splits the 5f bands of plutonium, and may change this gap markedly.", "HSE06's band edges were sought on its k-mesh, at points where the ground state's bands lie at or near their edges, and where its own levels pointed to a narrower gap. So a place that symmetry doesn't fix is usually taken from those bands, and is only rough.", "HSE06 with spin–orbit coupling isn't set up here for magnets.", "Coordinates of k are in the reciprocal axes of the conventional cell.", "The remaining notes are on the crystal's structure and ground state.", "A partly filled 5f shell has several states in r²SCAN, and a calculation can end in one that is up to 0.1 eV per atom above the lowest, with another gap and another ranking of the magnetic orders.", "r²SCAN puts the filled 5f levels of plutonium too high and the empty ones too low, so the real gap may be much wider than r²SCAN's. Spin–orbit coupling, which is left out, splits the 5f bands of plutonium, and may change the band gap markedly.", "r²SCAN can choose the wrong magnetic order, or give one to a crystal that really has none."], "caution": "The crystal's structure or ground state is in some doubt; see the notes after the results.", "values": {"band_gap_eV": 1.1, "gap_type": "indirect", "valence_top_at": "near k = (0.51, 0.02, 0.01)", "conduction_bottom_at": "zone-boundary point k = (0, 0, 1)", "least_direct_gap_eV": 1.28, "least_direct_gap_at": "zone-boundary point k = (0, 0, 1)", "band_gap_with_spin_orbit_eV": null}, "structure": {"cell": {"a": 3.548, "b": 4.441, "c": 10.828}, "sites": [["Li", "2a", 0, 0, 0], ["Pu", "4i", 0, 0, 0.3441], ["N", "2d", 0.5, 0, 0.5], ["N", "4j", 0.5, 0, 0.2044]], "relaxed_in": "r²SCAN", "starting_structure": "a calculated one from the Alexandria database"}, "ground_state": {"method": "r²SCAN", "program": "dft", "energy_above_hull_meV_per_atom": null, "band_gap_eV": 0.3, "magnetic_order": "ferromagnetic"}, "notes_on_the_results": {"notes": ["Both edges belong to the majority spin.", "The ground state has less symmetry than the structure that is given, so an edge may lie at only some of the k-points that this structure makes equivalent.", "The remaining notes are on the crystal's structure and ground state.", "The ground state's moments on plutonium are the spins alone, without the orbital moments that spin–orbit coupling brings. The real moments on plutonium, and their order, may be quite different, or they may vanish.", "An order of the f orbitals shifts atoms by up to 0.01 Å, which is averaged out in the structure that is given.", "The f electrons can settle in several states here, and a plain start needn't reach the lowest. So after a first relaxation and search of the magnetic orders, the DFT code searched for it, on coarse settings and with no symmetry imposed. The r²SCAN structure and order were then found again, starting from that search's orbitals, which may have less symmetry than the structure that is given. A lower state may still exist, as in a larger cell. The crystal isn't compared with competing phases, since their orbitals weren't searched in that way. The ground state wasn't run with spin–orbit coupling, since such a run can't be started from chosen orbitals here."]}, "run_times": {"this_property": ["HSE06 single point with band energies, 3 runs (6 atoms, 72 k-points, bands at 8 k-points, spin-polarised): 6.3 to 13 min each on 16 vCPUs (Intel Xeon), summing to 26 min.", "PBEsol+U single point (6 atoms, 36 k-points, spin-polarised): 49 s on 4 vCPUs (Intel Xeon).", "PBEsol+U single point (6 atoms, 36 k-points, spin-polarised): 4 s on 16 vCPUs (Intel Xeon).", "PBEsol+U search for the lowest filling of the orbitals (6 atoms, 36 k-points, spin-polarised, light settings): 85 s on 4 vCPUs (Intel Xeon).", "HSE06 single point with band energies, with its SCF unconverged, 2 runs (6 atoms, 72 k-points, bands at 8 k-points, spin-polarised): 36 to 67 s each on 16 vCPUs (Intel Xeon).", "Together these used 7.4 vCPU-hours."]}}